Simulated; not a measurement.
{"formula": "Y3Ni8Ga", "space_group": "R3m", "property": "relaxed structure and formation energy", "method": {"name": "r²SCAN", "program": "dft", "known_error": "On alloys and other crystals with few anions or none in our tests, it missed measured formation enthalpies by 0.05 eV per atom and volumes by 1.5% on average. Its competing phases and elements may have used any of our builds. Put on one zero, their energies agreed within 0.13 meV per atom in nine of ten, but about one magnetic run in fifty ended in another state."}, "notes": ["A learned potential took the relaxation's first steps, and DFT finished it. No distortion of lower symmetry was looked for, except any that an order of spins or orbitals brings, so the crystal may be unstable against one.", "The hull is built from a list of measured and predicted phases of these elements, in the same method. Most of those were relaxed by a learned potential and then loosely by DFT, which in a few left the potential's cell as it was.", "In our tests the cohesive energies of 22 transition metals missed by 0.4 eV per atom on average, and a compound carries its elements' errors in proportion.", "The states at the Fermi level are averaged over about 0.1 eV.", "A label such as Y1 counts that element's sites, in the structure's order.", "The formation energy is relative to hcp Y (ferromagnetic in r²SCAN, unlike the real metal; the moments lower that metal by about 40 meV per Y atom), ferromagnetic fcc Ni and α-Ga.", "Our list of phases has no other structure of this formula, so none was compared."], "structure": {"cell": {"a": 4.961, "c": 24.216}, "sites": [["Y", "3a", 0, 0, 0], ["Y", "3a", 0, 0, 0.1291], ["Y", "3a", 0, 0, 0.5159], ["Ni", "3a", 0, 0, 0.3172], ["Ni", "3a", 0, 0, 0.8176], ["Ni", "9b", 0.1674, 0.8326, 0.4], ["Ni", "9b", 0.1683, 0.8317, 0.9023], ["Ga", "3a", 0, 0, 0.6404]], "relaxed_in": "r²SCAN", "before_relaxation": {"source": "a calculated one from the Alexandria database", "space_group": "R3m", "cell": {"a": 5.01, "c": 24.497}, "sites": [["Y", "3a", 0, 0, 0], ["Y", "3a", 0, 0, 0.1292], ["Y", "3a", 0, 0, 0.5154], ["Ni", "3a", 0, 0, 0.3173], ["Ni", "3a", 0, 0, 0.8177], ["Ni", "9b", 0.1673, 0.8327, 0.4003], ["Ni", "9b", 0.1682, 0.8318, 0.9021], ["Ga", "3a", 0, 0, 0.6396]]}}, "values": {"formation_energy_eV_per_atom": -0.368, "energy_above_hull_meV_per_atom": 56, "cohesive_energy_eV_per_atom": 4.74, "band_gap_eV": 0.0, "states_at_fermi_level_per_eV_per_atom": 0.77, "unenhanced_sommerfeld_coefficient_mJ_per_K2_per_mol_of_atoms": 1.82, "density_g_per_cm3": 7.78, "volume_Å3_per_atom": 14.34, "magnetic_order": "none", "dimensions_of_bonding": 3, "is_polar": true, "nearest_neighbours_Å": {"Ni–Ni": 2.43, "Ni–Ga": 2.66, "Y–Ni": 2.77}, "neighbours": {"Y1": "12 Ni (3 at 2.77, 3 at 2.89 and 6 at 2.96 Å), 3 Ga at 2.93 Å and 1 Y at 3.13 Å", "Y2": "12 Ni (9 at 2.91 and 3 at 2.95 Å) and 4 Y (1 at 3.13 and 3 at 3.14 Å)", "Y3": "12 Ni (6 at 2.79, 3 at 2.96 and 3 at 3.15 Å), 1 Ga at 3.02 Å and 3 Y at 3.14 Å", "Ni1": "6 Ni (3 at 2.43 and 3 at 2.47 Å), 3 Ga at 2.87 Å and 3 Y at 2.89 Å [distorted icosahedron]", "Ni2": "6 Ni (3 at 2.49 and 3 at 2.51 Å) and 6 Y (3 at 2.91 and 3 at 2.96 Å) [icosahedron]", "Ni3": "6 Ni (3 at 2.47 and 3 at 2.49 Å), 1 Ga at 2.66 Å and 5 Y (2 at 2.91, 2 at 2.96 and 1 at 3.15 Å) [icosahedron]", "Ni4": "6 Ni at 2.43 to 2.51 Å, 4 Y (1 at 2.77, 2 at 2.79 and 1 at 2.95 Å) and 2 Ga at 3.02 Å [icosahedron]", "Ga": "12 Ni (3 at 2.66, 3 at 2.87 and 6 at 3.02 Å) and 4 Y (3 at 2.93 and 1 at 3.02 Å)"}, "lowest_mixture_of_other_formulas": [{"formula": "YNi3", "space_group": "R-3m", "share_of_atoms": 0.533, "formation_energy_eV_per_atom": -0.349, "structure_is_from": "the Materials Project"}, {"formula": "Y3Ni6Ga2", "space_group": "Im-3m", "share_of_atoms": 0.367, "formation_energy_eV_per_atom": -0.524, "structure_is_from": "the Materials Project"}, {"formula": "YNi4Ga", "space_group": "Cmmm", "share_of_atoms": 0.1, "formation_energy_eV_per_atom": -0.466, "structure_is_by_analogy": true}], "energy_above_that_mixture_meV_per_atom": 56}, "notes_on_the_results": {"notes": ["The relaxed crystal is itself among the listed phases, one from Alexandria.", "No lower state came from starting with parallel or opposed spins."]}, "run_times": {"relaxation_and_ground_state": ["The learned potential PET-OMat, first guess at the structure, which DFT may not use (12 atoms): 12 s on 4 vCPUs (AMD EPYC).", "r²SCAN single point, 13 runs (12 atoms): from 9 s (196 k-points, light settings) to 64 s (196 k-points, spin-polarised, light settings) on 4 vCPUs, summing to 9.9 min.", "r²SCAN single point (12 atoms, 196 k-points, spin-polarised, light settings): 43 s on 16 vCPUs (Intel Xeon).", "r²SCAN relaxation (12 atoms, 256 k-points, 5 steps): 18 s on 16 vCPUs (Intel Xeon).", "r²SCAN single point with band energies (12 atoms, 256 k-points, bands at 150 k-points): 22 s on 16 vCPUs (Intel Xeon).", "Together these used 63 vCPU-minutes."]}}